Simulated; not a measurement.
{"formula": "Ba2HfSnO6", "space_group": "Fm-3m", "property": "Mössbauer parameters", "of": {"nucleus": "119Sn"}, "method": {"name": "r²SCAN", "program": "dft", "known_error": "In our tests its isomer shifts missed 27 measured ones by 0.12 mm/s on average, and its splittings were typically a quarter off, and too large for tin(II)."}, "notes": ["The parameters are for atoms at rest. Velocities are for the γ ray of 23.87 keV.", "The isomer shift is against CaSnO₃ or SnO₂, from the density at the nucleus by a straight line that is fitted to the measured shifts of 27 sites. How well it ranks similar crystals hasn't been tested.", "The values leave out spin–orbit coupling.", "The remaining notes are on the crystal's structure and ground state.", "The gap in r²SCAN is typically 20 to 30% too narrow, by our tests."], "values": {"sites": {"Sn": {"isomer_shift_mm_per_s": 0.04, "quadrupole_splitting_mm_per_s": 0}}}, "structure": {"cell": {"a": 8.304}, "sites": [["Ba", "8c", 0.25, 0.25, 0.25], ["Hf", "4a", 0, 0, 0], ["Sn", "4b", 0.5, 0.5, 0.5], ["O", "24e", 0.2505, 0, 0]], "relaxed_in": "r²SCAN", "starting_structure": "a calculated one from the Alexandria database"}, "ground_state": {"method": "r²SCAN", "program": "dft", "energy_above_hull_meV_per_atom": 0, "magnetic_order": "none"}, "notes_on_the_results": {"notes": ["By Löwdin's projections, Sn's valence shell holds 0.76 s and 1.52 p electrons. These counts move charge from anions to cations, so they compare only between sites with like neighbours, and to about 0.03 electron. In a few test crystals an s electron was worth about +3.6 mm/s of shift, and a p electron −0.4."]}, "run_times": {"this_property": ["r²SCAN single point with electric field gradients (10 atoms, 7×7×7 k-mesh): 9 s on 4 vCPUs (AMD EPYC).", "r²SCAN single point (10 atoms, 7×7×7 k-mesh): 7 s on 4 vCPUs (AMD EPYC).", "Together these used 64 vCPU-seconds."]}}